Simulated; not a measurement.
{"formula": "Sr5Ge2Bi", "space_group": "I4/mcm", "property": "Bader charges", "method": {"name": "r²SCAN, with Bader's analysis of the density", "program": "our DFT code", "known_error": "In our tests on over 100 crystals, our DFT code's and VASP's mean charges of an element differed by 0.01 e in the median, and by about 0.3 e at most, in perchlorates, where our DFT code's match a calculation with all the electrons."}, "notes": ["A Bader charge is not an oxidation state: in a salt it's usually smaller, and in an alloy it also counts how the atoms share the space.", "Our own script averages the atoms' charges, and gives any maximum of the density on a bond between two like atoms of a non-metal or metalloid to those atoms.", "Electrons between the atoms, as in an electride, count as an atom's unless the density has a maximum there.", "The values leave out spin–orbit coupling."], "caution": "The crystal's structure or ground state is in some doubt; see the notes after the results.", "structure": {"cell": {"a": 8.363, "c": 15.716}, "sites": [["Sr", "4c", 0, 0, 0], ["Sr", "16l", 0.1687, 0.6687, 0.1388], ["Ge", "8h", 0.384, 0.884, 0], ["Bi", "4a", 0, 0, 0.25]], "relaxed_in": "r²SCAN", "starting_structure": "a calculated one from the Alexandria database"}, "values": {"mean_charges_e": {"Sr": 1.27, "Ge": -1.93, "Bi": -2.16}, "mean_basin_volumes_Å3": {"Sr": 23.5, "Ge": 43.2, "Bi": 62.9}, "electrons_outside_the_atoms_per_formula_unit": 0.34}, "ground_state": {"method": "r²SCAN", "program": "our DFT code", "energy_above_hull_meV_per_atom": 0, "magnetic_order": "ferromagnetic", "kind_of_order_is_decided_in_this_method": false}, "notes_on_the_results": {"notes": ["The density has maxima away from the nuclei, whose 0.34 electrons per formula unit belong to no atom.", "The basins leave out 3% of the cell, where the density is under 0.001 electrons per bohr³ or belongs to no atom.", "The remaining notes are on the crystal's structure and ground state.", "The magnetic order is undecided, since a rougher run with opposed spins, which are slight within the atomic spheres, ended near or below parallel spins and wasn't followed up. DFT often gives a metal weak moments that the real one lacks, so this one's may not be real."]}, "run_times": {"this_property": ["Our DFT code, r²SCAN single point with Bader charges (16 atoms, 200 k-points, spin-polarised): 53 s on 16 vCPUs (AMD EPYC)."]}}